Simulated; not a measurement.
{"formula": "NaCaMn2(HPO4)2(PO4)", "space_group": "C2/c", "property": "dielectric response", "method": {"name": "r²SCAN+U (U = 1.7 eV on Mn) finite displacements for the vibrations and the Born charges, by forces and Berry phases, and HSE06 perturbation theory for the electronic permittivity, at 0 K, in its magnetic order", "program": "dft", "known_error": "In our tests of this method on magnetic insulators in which HSE06 gave a value, most of them with a U, the electronic permittivity was typically 5% from the measured one (12 crystals, whose mean errors reached 10%), and the static one typically 7% (15, many measured at room temperature, whose mean errors reached 21%), but no tested crystal was molecular or hydrogen-bonded."}, "notes": ["Perturbation theory here doesn't take r²SCAN with spin, so the electronic permittivity is HSE06's, on the same structure.", "Any group that turns in the real crystal, and would add to the static permittivity, is held here in one orientation.", "The indices and the reflectance, at normal incidence, hold well below the gap and above the vibrations, and the polarisability is by Clausius and Mossotti's relation. A single permittivity is a mean over directions, and the single index and the reflectance follow from the mean electronic permittivity. The principal indices are listed lowest first, and the birefringence is their spread.", "Tensors have x along a and y in the plane of a and b, and a Born tensor is that of the atom at its site's listed position, with a row for each direction of the field. An element's sites are numbered in the structure's order.", "The listed frequencies are harmonic, at Γ and transverse, with each degenerate set given once. Stability away from Γ wasn't calculated.", "The remaining notes are on the crystal's structure and ground state.", "In our tests on oxides of divalent Mn or Ni, the gap in r²SCAN with a U was mostly too narrow, by up to 1.8 eV.", "r²SCAN+U can choose the wrong magnetic order, or give one to a crystal that really has none."], "caution": "Some of these results are doubtful; see the notes after them.", "values": {"static_permittivity": 8.31, "electronic_permittivity": 2.67, "ionic_permittivity": 5.64, "refractive_index": 1.63, "principal_refractive_indices": [1.616, 1.63, 1.657], "birefringence": 0.041, "reflectance_below_the_gap": 0.058, "electronic_polarisability_Å3_per_formula_unit": 20.2, "static_permittivity_tensor": [[7.56, 0, -0.01], [0, 9.17, 0], [-0.01, 0, 8.21]], "electronic_permittivity_tensor": [[2.63, 0, -0.02], [0, 2.75, 0], [-0.02, 0, 2.64]], "born_charges_e": [{"site": "Na", "mean": 1.14, "tensor": [[1.27, 0, 0.1], [0, 1.12, 0], [0.06, 0, 1.04]]}, {"site": "Ca", "mean": 2.48, "tensor": [[2.71, 0, -0.06], [0, 2.14, 0], [-0.01, 0, 2.59]]}, {"site": "Mn", "mean": 2.42, "tensor": [[2.4, -0.19, -0.1], [0.1, 2.48, -0.02], [-0.11, -0.02, 2.4]]}, {"site": "H", "mean": 0.91, "tensor": [[0.44, -0.64, 0.15], [-0.38, 1.91, -0.35], [0.08, -0.33, 0.38]]}, {"site": "P1", "mean": 3.54, "tensor": [[3.84, 0, 0.13], [0, 3.27, 0], [0.17, 0, 3.52]]}, {"site": "P2", "mean": 3.46, "tensor": [[3.02, -0.2, -0.19], [-0.09, 3.72, 0.15], [-0.14, -0.01, 3.63]]}, {"site": "O1", "mean": -1.79, "tensor": [[-1.56, 0.24, -0.1], [0.15, -1.54, 0.58], [-0.03, 0.58, -2.27]]}, {"site": "O2", "mean": -1.82, "tensor": [[-2.31, -0.74, -0.16], [-0.6, -2.03, -0.12], [-0.25, -0.18, -1.14]]}, {"site": "O3", "mean": -1.63, "tensor": [[-1.31, 0.27, -0.01], [0.26, -2.43, 0.08], [-0.01, 0.04, -1.17]]}, {"site": "O4", "mean": -1.63, "tensor": [[-1.97, 0.44, -0.28], [0.4, -1.93, 0.18], [-0.23, 0.17, -0.99]]}, {"site": "O5", "mean": -1.76, "tensor": [[-1.35, 0.18, 0.15], [0.12, -1.62, 0.57], [0.18, 0.62, -2.29]]}, {"site": "O6", "mean": -1.74, "tensor": [[-1.27, 0.24, 0.47], [0.12, -1.83, -0.6], [0.41, -0.57, -2.12]]}], "infrared_active_frequencies_cm-1": [96, 101, 109, 113, 121, 126, 140, 145, 160, 164, 178, 182, 197, 199, 203, 220, 231, 237, 239, 243, 248, 256, 271, 275, 297, 300, 325, 383, 386, 425, 455, 464, 477, 521, 536, 539, 546, 562, 563, 574, 592, 610, 857, 865, 868, 902, 946, 963, 982, 1014, 1028, 1033, 1069, 1082, 1096, 1117, 1366, 1393, 2527, 2597], "permittivity_that_each_adds": [0.19, 0.09, 0.29, 0.25, 0.0, 0.41, 0.14, 0.07, 0.02, 0.02, 0.35, 0.21, 0.27, 0.53, 0.15, 0.0, 0.27, 0.01, 0.06, 0.06, 0.13, 0.38, 0.26, 0.11, 0.21, 0.02, 0.02, 0.0, 0.0, 0.0, 0.1, 0.05, 0.0, 0.04, 0.02, 0.01, 0.09, 0.02, 0.04, 0.01, 0.01, 0.01, 0.07, 0.04, 0.01, 0.0, 0.0, 0.11, 0.09, 0.1, 0.04, 0.0, 0.07, 0.02, 0.02, 0.04, 0.01, 0.0, 0.01, 0.08], "other_optical_frequencies_cm-1": [94, 100, 107, 110, 114, 120, 127, 139, 140, 148, 152, 162, 166, 169, 174, 186, 205, 207, 217, 226, 241, 242, 260, 268, 269, 274, 284, 295, 298, 342, 386, 395, 418, 448, 449, 469, 531, 536, 541, 551, 563, 568, 575, 601, 613, 855, 859, 875, 925, 943, 958, 978, 1007, 1016, 1047, 1084, 1085, 1111, 1148, 1364, 1401, 2553, 2555], "highest_polar_longitudinal_frequency_cm-1": 2711}, "structure": {"cell": {"a": 12.523, "b": 12.452, "c": 6.719, "beta": 115.32}, "sites": [["Na", "4e", 0, 0.052, 0.25], ["Ca", "4e", 0, 0.7131, 0.25], ["Mn", "8f", 0.2184, 0.1631, 0.6408], ["H", "8f", 0.1265, 0.5006, 0.8008], ["P", "4e", 0, 0.3099, 0.25], ["P", "8f", 0.2133, 0.1038, 0.1149], ["O", "8f", 0.0451, 0.2373, 0.4565], ["O", "8f", 0.0984, 0.3821, 0.2411], ["O", "8f", 0.1487, 0.0021, 0.5939], ["O", "8f", 0.1527, 0.4223, 0.8402], ["O", "8f", 0.1601, 0.1691, 0.902], ["O", "8f", 0.2171, 0.1704, 0.3082]], "relaxed_in": "r²SCAN+U (U = 1.7 eV on Mn)", "starting_structure": "a measured one from the Crystallography Open Database"}, "ground_state": {"method": "r²SCAN+U", "program": "dft", "energy_above_hull_meV_per_atom": 0, "magnetic_order": "antiferromagnetic"}, "notes_on_the_results": {"notes": ["Of the 5.64 that the ions add to the mean permittivity, 0.53 comes from the vibration at 199 cm⁻¹ (kinetic energy 52% O, 19% Ca, 15% Mn and 13% P). The lowest vibration that adds 0.1 or more is at 96 cm⁻¹ (36% O, 27% Ca, 19% Na and 13% Mn), and adds 0.19. The polar vibrations' mean frequency, weighted by what each adds and taken over inverse squares, is 178 cm⁻¹.", "The lowest optical vibration's kinetic energy is 41% Ca, 40% O and 12% Mn, and the highest one's 92% H.", "A proton lies in a short hydrogen bond, which harmonic vibrations describe poorly.", "The structure's symmetry forbids piezoelectricity.", "For comparison, the crystal was relaxed again and calculated wholly in PBEsol, with a U of 3.9 eV on Mn. Its volume there is 0.1% smaller. Its gap on the k-mesh is then 3.97 eV. That gives a mean electronic permittivity of 2.92 and a static one of 9.38, with the lowest vibration at 91 cm⁻¹. That relaxation, and any run in PBEsol with phonons or Berry phases, count in this record's times, but not in its values."]}, "run_times": {"this_property": ["r²SCAN+U finite-difference Γ-point phonons with their ground state (84 atoms, 12 k-points, spin-polarised): 66 min on 16 vCPUs (Intel Xeon).", "r²SCAN+U single point with Berry-phase polarisation, 64 runs (84 atoms, 16 k-points, spin-polarised): 33 s to 3.0 min each on 16 vCPUs, summing to 96 min.", "HSE06 single point (84 atoms, 4 k-points, spin-polarised): 58 s on 16 vCPUs (AMD EPYC).", "HSE06 DFPT permittivity and Born charges with their ground state (84 atoms, 4 k-points, further k-points of its own for the field's response, spin-polarised): 32 min on 32 vCPUs (Intel Xeon).", "PBEsol+U single point, 2 runs (84 atoms, spin-polarised): 19 s (12 k-points) and 37 s (54 k-points) on 16 vCPUs (AMD EPYC).", "PBEsol+U relaxation (84 atoms, 12 k-points, spin-polarised, 8 steps): 40 s on 16 vCPUs (AMD EPYC).", "PBEsol+U single point with band energies, 3 runs (84 atoms, 54 k-points, spin-polarised): from 34 s (bands at 11 k-points) to 2.3 min (bands at 55 k-points) on 16 vCPUs (AMD EPYC), summing to 3.7 min.", "PBEsol+U DFPT Γ-point phonons, permittivity and Born charges with their ground state (84 atoms, 12 k-points, further k-points of its own for the field's response, spin-polarised): 13 min on 16 vCPUs (AMD EPYC).", "Together these used 65 vCPU-hours."]}}